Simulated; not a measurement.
{"formula": "La2ZrIr4Ge3", "space_group": "P-4m2", "property": "orbital make-up of the electronic states", "method": {"name": "r²SCAN, with Löwdin's projections of the states", "program": "our DFT code", "known_error": "In our tests on 61 crystals, our DFT code and VASP agreed within 0.05 eV on a centre and 1 point on a share nine times in ten, but another choice of orbitals often changes a share by 10 to 60% of itself, and typically moves a centre by 0.1 eV, or by 0.3 for an early metal's d and 0.7 for a metal's p."}, "notes": ["Our DFT code projects the states on free atoms' orbitals, made orthogonal by Löwdin's method, and our own script averages over energy, so counts and shares are approximate.", "A shell's centre is the mean energy of the middle 80% of its filled states, over all its element's atoms, and its marks are the means around their 10% and 90% points. Its count includes its share of the bonds, so a formally empty shell has one too.", "Energies are from the Fermi level, and states are counted down to −12 eV, or −17 for La 5d, Zr 4d, Ge 4s and Ge 4p. A shell may have gaps between its marks, so its centre is a mean and needn't be a level. Weight in a distant band can pull a mark far out, and the centre too.", "Densities of states are of both spins, and are converged to about 5%, except beside narrow peaks and in dips. Those at the Fermi level are averaged over about 0.1 eV, so beside a steep edge they take in its tail.", "The rest of the states lies in shells that aren't named, such as most elements' outer s, or in no orbital, as between the atoms. Most metals' empty p shells aren't projected on, so their neighbours' counts and shares take in part of that weight.", "The d shell of La is wide enough to take in part of the neighbours' states, so its weight in the filled states and at the Fermi level can be too high.", "The f shell of La is empty in the free atom, so its count is mixed in from other states, and its weight in the filled states and at the Fermi level depends much on the projection.", "These states are calculated without spin–orbit coupling, which would split Ir 5d."], "structure": {"cell": {"a": 4.213, "c": 10.947}, "sites": [["La", "2g", 0, 0.5, 0.2632], ["Zr", "1a", 0, 0, 0], ["Ir", "1c", 0.5, 0.5, 0.5], ["Ir", "1d", 0, 0, 0.5], ["Ir", "2g", 0, 0.5, 0.8518], ["Ge", "1b", 0.5, 0.5, 0], ["Ge", "2g", 0, 0.5, 0.6229]], "relaxed_in": "r²SCAN", "starting_structure": "a calculated one from the Alexandria database"}, "values": {"filled_shells": {"La 5d": {"electrons_per_atom": 2.1, "centre_eV": -2.78, "lower_mark_eV": -7.4, "upper_mark_eV": -0.4}, "La 4f": {"electrons_per_atom": 0.2, "centre_eV": -2.11, "lower_mark_eV": -4.7, "upper_mark_eV": -0.3}, "Zr 4d": {"electrons_per_atom": 3.0, "centre_eV": -2.85, "lower_mark_eV": -5.7, "upper_mark_eV": -0.4}, "Ir 5d": {"electrons_per_atom": 8.0, "centre_eV": -3.01, "lower_mark_eV": -5.0, "upper_mark_eV": -1.4}, "Ge 4s": {"electrons_per_atom": 1.4, "centre_eV": -9.52, "lower_mark_eV": -10.5, "upper_mark_eV": -4.6}, "Ge 4p": {"electrons_per_atom": 2.8, "centre_eV": -3.87, "lower_mark_eV": -5.9, "upper_mark_eV": -0.9}}, "states_at_the_fermi_level_per_eV_per_atom": 0.4, "mean_states_per_eV_per_atom_in_ranges_from_the_fermi_level": {"−1.5 to 0 eV": 0.51, "−0.3 to 0 eV": 0.47, "0 to 0.3 eV": 0.43, "0 to 1.5 eV": 0.52}, "shares_at_the_fermi_level_percent": {"Ir 5d": 26, "La 5d": 24, "Ge 4p": 21, "Zr 4d": 14, "La 4f": 4, "Ge 4s": 2, "the rest": 9}, "states_at_the_fermi_level_per_eV_per_atom_of_its_element": {"La 5d": 0.48, "La 4f": 0.078, "Zr 4d": 0.58, "Ir 5d": 0.27, "Ge 4s": 0.029, "Ge 4p": 0.28}}, "ground_state": {"method": "r²SCAN", "program": "our DFT code", "energy_above_hull_meV_per_atom": 6, "magnetic_order": "none"}, "notes_on_the_results": {"notes": ["Within 1.5 eV of the Fermi level the density of states, per eV and atom and averaged over about 0.1 eV, is highest (0.81) at +0.65 eV. It stays above half of that from +0.12 to +0.97 eV. Within 1.5 eV of the Fermi level it is lowest (0.34) at +1.40 eV."]}, "run_times": {"this_property": ["Our DFT code, r²SCAN single point with density of states (10 atoms, 324 k-points, 1,536-point k-mesh for the density of states): 41 s on 16 vCPUs (AMD EPYC)."]}}